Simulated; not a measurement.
{"formula": "VIr4Ga3", "space_group": "I4/mmm", "property": "orbital make-up of the electronic states", "method": {"name": "r²SCAN, with Löwdin's projections of the states", "program": "our DFT code", "known_error": "In our tests on 61 crystals, our DFT code and VASP agreed within 0.05 eV on a centre and 1 point on a share nine times in ten, but another choice of orbitals often changes a share by 10 to 60% of itself, and typically moves a centre by 0.1 eV, or by 0.3 for an early metal's d and 0.7 for a metal's p."}, "notes": ["Our DFT code projects the states on free atoms' orbitals, made orthogonal by Löwdin's method, and our own script averages over energy, so counts and shares are approximate.", "A shell's centre is the mean energy of the middle 80% of its filled states, over all its element's atoms, and its marks are the means around their 10% and 90% points. Its count includes its share of the bonds, so a formally empty shell has one too.", "Energies are from the Fermi level, and states are counted down to −12 eV, or −17 for V 3d, Ga 4s and Ga 4p. A shell may have gaps between its marks, so its centre is a mean and needn't be a level. Weight in a distant band can pull a mark far out, and the centre too.", "Densities of states are of both spins, and are converged to about 5%, except beside narrow peaks and in dips. Those at the Fermi level are averaged over about 0.1 eV, so beside a steep edge they take in its tail.", "The rest of the states lies in shells that aren't named, such as most elements' outer s, or in no orbital, as between the atoms. Most metals' empty p shells aren't projected on, so their neighbours' counts and shares take in part of that weight.", "These states are calculated without spin–orbit coupling, which would split Ir 5d."], "caution": "The crystal's structure or ground state is in some doubt; see the notes after the results.", "values": {"filled_shells": {"V 3d": {"electrons_per_atom": 3.7, "centre_eV": -3.06, "lower_mark_eV": -5.7, "upper_mark_eV": -0.5}, "Ir 5d": {"electrons_per_atom": 8.0, "centre_eV": -3.4, "lower_mark_eV": -6.0, "upper_mark_eV": -1.2}, "Ga 4s": {"electrons_per_atom": 1.0, "centre_eV": -8.42, "lower_mark_eV": -10.9, "upper_mark_eV": -4.0}, "Ga 4p": {"electrons_per_atom": 2.3, "centre_eV": -5.09, "lower_mark_eV": -9.1, "upper_mark_eV": -1.7}}, "states_at_the_fermi_level_per_eV_per_atom": 0.21, "mean_states_per_eV_per_atom_in_ranges_from_the_fermi_level": {"−1.5 to 0 eV": 0.54, "−0.3 to 0 eV": 0.24, "0 to 0.3 eV": 0.39, "0 to 1.5 eV": 0.78}, "shares_at_the_fermi_level_percent": {"V 3d": 55, "Ir 5d": 28, "Ga 4p": 8, "Ga 4s": 3, "the rest": 6}, "states_at_the_fermi_level_per_eV_per_atom_of_its_element": {"V 3d": 0.94, "Ir 5d": 0.12, "Ga 4s": 0.016, "Ga 4p": 0.047}}, "structure": {"cell": {"a": 4.024, "c": 13.728}, "sites": [["V", "2a", 0, 0, 0], ["Ir", "8g", 0, 0.5, 0.1228], ["Ga", "2b", 0, 0, 0.5], ["Ga", "4e", 0, 0, 0.2522]], "relaxed_in": "r²SCAN", "starting_structure": "a calculated one from the Alexandria database"}, "ground_state": {"method": "r²SCAN", "program": "our DFT code", "energy_above_hull_meV_per_atom": 52, "magnetic_order": "ferromagnetic", "kind_of_order_is_decided_in_this_method": false}, "notes_on_the_results": {"notes": ["Within 1.5 eV of the Fermi level the density of states, per eV and atom and averaged over about 0.1 eV, is highest (1.27) at +1.15 eV. It stays above half of that from +0.28 to +1.38 eV. Within 1.5 eV of the Fermi level it is lowest (0.21) at the Fermi level.", "The remaining notes are on the crystal's structure and ground state.", "The magnetic order is undecided, since the lowest states are too close to rank with confidence. DFT often gives a metal weak moments that the real one lacks, so this one's may not be real.", "Spin–orbit coupling takes the ground state's largest spin moment from 0.35 to 0.24 μB."]}, "run_times": {"this_property": ["Our DFT code, r²SCAN single point with density of states (8 atoms, 9×9×9 k-mesh, 17×17×17 k-mesh for the density of states, spin-polarised): 52 s on 16 vCPUs (Intel Xeon)."]}}